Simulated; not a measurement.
{"formula": "Mg2Si", "space_group": "Fm-3m", "property": "doping limits", "method": {"name": "r²SCAN supercells of the charged native defects, at one k-point, corrected for their size, and set against HSE06's band edges, with the energies of some that come near setting a limit from a larger supercell of 108 atoms", "program": "VASP 6.6.1, with our DFT code for the band edges and the permittivity, and pydefect 0.10.1 for the correction", "known_error": "Where two crystals' limits differed by 0.75 eV or more, the one with the lower value had reached the higher measured carrier density in 26 of 26 p-type pairs, mostly against three oxides, and 36 of 47 n-type ones, and in wide gaps the limits can be too hopeful by 0.7 eV or more."}, "notes": ["The limits are from vacancies of Mg and Si; interstitial Mg and Si; the antisites Si on Mg and Mg on Si. Net charges are in brackets, with any spin. With its electrons paired, each is taken at its usual charges, or, if it has none, at growing charges of both signs, up to one that is too great for it, and beyond 4 only as far as its ions' full charges lead. Unpaired electrons are tried where one of those states has a level for them. A listed state needn't be the defect's stable one anywhere in the gap, and at a high charge may include carriers that the host traps beside it. The supercell has 48 atoms, and its images lie 11.0 Å apart. There, at one mean-value k-point, away from Γ, VASP relaxed 30 defect structures with PBEsol, and then, with r²SCAN, each defect's best at each charge that it held. A relaxation stops, often at its first step in the second functional, once it is predicted to gain under 4 meV more in the first or 8 meV in the second, and that gain is counted. One that runs out of steps may have up to 50 meV left. The size correction (after Kumagai and Oba) uses a static permittivity of 19.7.", "A limit is the Fermi level at which the first of these native defects costs nothing, and says nothing of whether a dopant dissolves or is shallow."], "caution": "The crystal's structure or ground state is in some doubt; see the notes after the results.", "structure": {"cell": {"a": 6.338}, "sites": [["Mg", "8c", 0.25, 0.25, 0.25], ["Si", "4a", 0, 0, 0]], "relaxed_in": "r²SCAN", "starting_structure": "a measured one from the Crystallography Open Database"}, "values": {"host_band_gap_eV": 0.56, "p_type_limit_above_valence_band_eV": -0.31, "n_type_limit_below_conduction_band_eV": -0.67, "growth_for_these_limits": "the best for each doping"}, "ground_state": {"method": "r²SCAN", "program": "our DFT code", "energy_above_hull_meV_per_atom": 0, "magnetic_order": "none"}, "notes_on_the_results": {"notes": ["Aligned by the mean electrostatic potential, HSE06's valence-band top lies 0.18 eV below r²SCAN's, and its conduction-band bottom 0.06 eV below r²SCAN's, whose gap is 0.45 eV with the supercell's settings. The chemical potentials are bounded by the crystal's competing phases, calculated in our DFT code with r²SCAN at 0 K. Any lower form of its own formula is ignored.", "With r²SCAN, VASP also relaxed the defects that come within 0.2 eV of setting a limit in a larger supercell, of 108 atoms whose images lie 14.2 Å apart, and corrected them likewise. That changed their energies by −0.02 eV for interstitial Mg (2+) and −0.15 eV for the Mg vacancy (2−). The results include those changes, while the structures and the other defects' energies are the first cell's. The first cell alone gave a p-type limit of −0.32 eV and an n-type limit of −0.75 eV. In our tests, doubling the cell once more moved such defects' pinning levels by 0.03 eV on average, either way, and by 0.16 at most.", "p-type limit: −0.31 eV, counted from the valence-band top into the gap, and so inside the band. Only with the Fermi level there would interstitial Mg (2+) cost nothing. This is in the growth that favours p-type doping most, with chemical potentials, counted from the elements at 0 K, of −0.31 eV for Mg and 0.00 eV for Si, in equilibrium with elemental Si.", "In that growth, with the Fermi level at the valence-band top, the formation energies, in the order in which the donors would pin it, are 0.62 eV for interstitial Mg (2+), 1.29 eV for Si on Mg (2+), 1.69 eV for interstitial Si (2+), 1.80 eV for the Si vacancy (2+) and 1.48 eV for Si on Mg (+, spin 1/2). Interstitial Mg (2+) has 8 Mg at 2.89 Å and 6 Si at 3.06 to 3.10 Å.", "n-type limit: −0.67 eV, counted from the conduction-band bottom into the gap, and so inside the band. Only with the Fermi level there would the Mg vacancy (2−) cost nothing. This is in the growth that favours n-type doping most, with chemical potentials, counted from the elements at 0 K, of 0.00 eV for Mg and −0.61 eV for Si, in equilibrium with elemental Mg.", "In that growth, with the Fermi level at the conduction-band bottom, the formation energies, in the order in which the acceptors would pin it, are 1.34 eV for the Mg vacancy (2−), 2.63 eV for Mg on Si (2−), 4.39 eV for interstitial Si (2−), 2.50 eV for Mg on Si (−, spin 1/2) and 4.26 eV for interstitial Si (−, spin 1/2). Where a defect costs more at a greater charge, by these energies it never takes that charge with the Fermi level in the gap. Around the Mg vacancy (2−), its 4 nearest Si (at first 2.74 Å away) move about 0.1 Å outwards, and its 6 nearest Mg (at first 3.17 Å away) move about 0.2 Å inwards.", "The Si vacancy (4+), the Si vacancy (3+), interstitial Si (4+) and interstitial Si (3+) are left out, since each doesn't hold that charge here, and takes electrons from the valence band or from distant atoms. The Si vacancy (4−), the Si vacancy (2−), the Si vacancy (3−), the Si vacancy (−), interstitial Si (4−) and interstitial Si (3−) are left out, since each doesn't hold that charge here, and gives electrons to the conduction band or to distant atoms. Whether a defect holds a charge was tested only in PBEsol or r²SCAN, so a state that is left out might be held with the Fermi level between r²SCAN's band edge and HSE06's. The p-type limit lies beyond r²SCAN's own band edge, so such a state could pin the Fermi level sooner. A hole or an electron in a wide orbital that is made of a band's own states is taken to move with that band's edge from r²SCAN to HSE06. The formation energies above include that change, which is −0.13 eV for interstitial Si (2−), −0.25 eV for Mg on Si (2−) and −0.13 eV for Mg on Si (−, spin 1/2).", "The remaining notes are on the crystal's structure and ground state.", "In r²SCAN, a gap as narrow as this crystal's is often half the real one, or less."]}, "run_times": {"this_property": ["Our DFT code, r²SCAN single point (3 atoms, 5×5×5 k-mesh): 4 s on 4 vCPUs (AMD EPYC).", "Our DFT code, HSE06 single point with band energies (3 atoms, 6×6×6 k-mesh, bands at 1 k-point): 7 s on 16 vCPUs (AMD EPYC).", "Our DFT code, r²SCAN single point with band energies (3 atoms, 7×7×7 k-mesh, bands at 4 k-points): 4 s on 4 vCPUs (AMD EPYC).", "Our DFT code, r²SCAN DFPT Γ-point phonons, permittivity and Born charges with their ground state (3 atoms, 6×6×6 k-mesh, 9×9×9 k-mesh for the density and further k-points of its own for the field's response): 16 s on 4 vCPUs (AMD EPYC).", "pydefect, finite-size charge corrections, 42 runs: 2 to 3 s each on 4 vCPUs (AMD EPYC), summing to 1.9 min.", "Its runs, timed or not, include those on the perfect crystal, and any on an element, but not those behind its hull of competing phases."]}}